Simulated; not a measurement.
{"formula": "PdPtZn3Sn2", "space_group": "P6_3/mmc", "property": "electric field gradients and quadrupole couplings", "method": {"name": "r²SCAN", "program": "dft", "known_error": "In our tests on 74 crystals, 83 quadrupole couplings of various elements lay typically 10% from the measured ones, and within 25% four times in five, though small ones can be far off."}, "notes": ["Spin–orbit coupling is left out, which can move the gradients at and beside Pt and Sn. In our tests it moved some heavy elements' by next to nothing, and Bi's in Bi₂Se₃ by over half.", "The remaining notes are on the crystal's structure and ground state.", "r²SCAN puts grey tin, the reference for Sn, about 0.1 eV per atom too far below white tin, the metal (against the real difference in Mehl et al., arXiv:2010.07168). So a metal's formation energy can be about 0.1 eV too high for each Sn atom, as our fit to measured intermetallics also finds, with a wide scatter. That changes its energy above the hull only where elemental Sn is a competing phase."], "caution": "Some of these results are doubtful; see the notes after them.", "values": {"sites": null}, "structure": {"cell": {"a": 4.335, "c": 15.599}, "sites": [["Pd", "2a", 0, 0, 0], ["Pt", "2c", "1/3", "2/3", 0.25], ["Zn", "2d", "1/3", "2/3", 0.75], ["Zn", "4e", 0, 0, 0.1687], ["Sn", "4f", "1/3", "2/3", 0.0729]], "relaxed_in": "r²SCAN", "starting_structure": "a calculated one, made by putting other elements into a structure from the Materials Project or the Crystallography Open Database and relaxing it with the learned potential PET-OMat"}, "ground_state": {"method": "r²SCAN", "program": "dft", "energy_above_hull_meV_per_atom": 9, "magnetic_order": "none"}, "notes_on_the_results": {"notes": ["The gradients are for atoms at rest. Vzz is the tensor's principal value of largest size, in 10²¹ V/m², and η its asymmetry. A site's number counts its element's sites in the structure's order. None is given as a value, since a gradient at Pt didn't settle.", "The gradient at Pt didn't settle, since its Vzz of about +0.66 changes by 0.18 on a coarser mesh of k-points.", "Vzz at other sites: Pd −3.61, Zn1 +12.5, Zn2 −3.79, Sn −2.21.", "At another element's site that isn't called unsure, a coarser mesh of k-points may change the gradient by up to a quarter, or by 0.04 × 10²¹ V/m² where it is small."]}, "run_times": {"this_property": ["r²SCAN single point with electric field gradients (14 atoms, 900 k-points, 800 eV cutoff): 38 s on 16 vCPUs (AMD EPYC).", "r²SCAN single point with electric field gradients (14 atoms, 576 k-points, 800 eV cutoff): 85 s on 4 vCPUs (AMD EPYC).", "Together these used 16 vCPU-minutes."]}}